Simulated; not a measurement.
{"formula": "Sc7PS5", "space_group": "Cmcm", "property": "band gap", "method": {"name": "HSE06, without phonons or spin–orbit coupling", "program": "dft", "known_error": "In our tests HSE06 left no gap in two magnets that are measured to have one of about 1 eV or more."}, "notes": ["The calculation keeps the crystal's symmetry, so it could miss a gap that needs orbitals or charges to order, or atoms to pair."], "caution": "The crystal's structure or ground state is in some doubt; see the notes after the results.", "structure": {"cell": {"a": 3.649, "b": 12.045, "c": 21.484}, "sites": [["Sc", "4c", 0, 0.4634, 0.25], ["Sc", "8f", 0, 0.0942, 0.6191], ["Sc", "8f", 0, 0.1899, 0.18], ["Sc", "8f", 0, 0.3616, 0.5383], ["P", "4c", 0, 0.8084, 0.25], ["S", "4a", 0, 0, 0], ["S", "8f", 0, 0.2771, 0.0726], ["S", "8f", 0, 0.4497, 0.6449]], "relaxed_in": "r²SCAN", "starting_structure": "a calculated one from the Alexandria database"}, "values": {"band_gap_eV": 0.0, "sizes_of_the_largest_moments_within_atomic_spheres_μB": {"Sc": 0.14}}, "ground_state": {"method": "r²SCAN", "program": "dft", "energy_above_hull_meV_per_atom": 23, "band_gap_eV": 0.0, "magnetic_order": "ferromagnetic", "kind_of_order_is_decided_in_this_method": false}, "notes_on_the_results": {"notes": ["Neither spin has a gap at the Fermi level in HSE06.", "The remaining notes are on the crystal's structure and ground state.", "The crystal's relaxation began in space group Cmc2_1 with 26 atoms in the primitive cell, and ended within 0.03 Å of the higher symmetry of space group Cmcm.", "The magnetic order is undecided, since a rougher run with opposed spins, which are slight within the atomic spheres, ended near or below parallel spins and wasn't followed up. DFT often gives a metal weak moments that the real one lacks, so this one's may not be real."]}, "run_times": {"this_property": ["HSE06 single point with band energies (26 atoms, 54 k-points, bands at 11 k-points, spin-polarised): 4.5 min on 32 vCPUs (Intel Xeon)."]}}